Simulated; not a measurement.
{"formula": "MgRhZn6", "space_group": "P6/mmm", "property": "Bader charges", "method": {"name": "r²SCAN, with Bader's analysis of the density", "program": "our DFT code", "known_error": "In our tests on over 100 crystals, our DFT code's and VASP's mean charges of an element differed by 0.01 e in the median, and by about 0.3 e at most, in perchlorates, where our DFT code's match a calculation with all the electrons."}, "notes": ["A Bader charge is not an oxidation state: in a salt it's usually smaller, and in an alloy it also counts how the atoms share the space.", "Our own script averages the atoms' charges, and gives any maximum of the density on a bond between two like atoms of a non-metal or metalloid to those atoms.", "Electrons between the atoms, as in an electride, count as an atom's unless the density has a maximum there."], "structure": {"cell": {"a": 4.993, "c": 5.485}, "sites": [["Mg", "1a", 0, 0, 0], ["Rh", "1b", 0, 0, 0.5], ["Zn", "6i", 0.5, 0, 0.267]], "relaxed_in": "r²SCAN", "starting_structure": "a calculated one from the Alexandria database"}, "values": {"mean_charges_e": {"Mg": 1.6, "Rh": -0.92, "Zn": -0.11}, "mean_basin_volumes_Å3": {"Mg": 5.8, "Rh": 20.1, "Zn": 15.4}}, "ground_state": {"method": "r²SCAN", "program": "our DFT code", "energy_above_hull_meV_per_atom": 99, "magnetic_order": "none"}, "run_times": {"this_property": ["Our DFT code, r²SCAN single point with Bader charges (8 atoms, 900 k-points): 19 s on 4 vCPUs (Intel Xeon)."]}}